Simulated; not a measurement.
{"guest": "Sc", "face": "Ti(0001)", "about": "Sc in place of Ti, from the face inwards. That bears on whether it gathers at the face of a growing film of Ti, or is buried in it.", "method": "Plane-wave PAW DFT in VASP 6.6.1, with its usual datasets at 450 eV. rev-vdW-DF2 made the structures, from the proposals of the learned potential PET-MAD. RPBE, BEEF-vdW and r²SCAN+rVV10 are single points on those, with all lengths scaled to each one's own lattice. The face is an ideal one, in a small cell with no other defect, and energies are electronic unless they say otherwise. The slab is Ti42, 11.5 Å thick with its lowest 14 atoms held, in a cell of 0.51 nm² by 25 Å. Its k-mesh is 3×3 for structures and 5×5 for energies, which are extrapolated from a Gaussian smearing of 0.2 eV, and have a dipole correction. The slab's runs have no spin, and each state was tested for a magnet from one start in rev-vdW-DF2. Against rev-vdW-DF2's, lengths are +1.8% in RPBE, +0.7% in BEEF-vdW, +0.6% in r²SCAN+rVV10. The guest is counted from solid Sc, and the atom that it replaces from solid Ti.", "search": "One Ti atom was replaced in each of 3 of its planes. At each site, PET-MAD relaxed 32 starts up to 1.5 Å off the site, and DFT the lowest one or two that stayed within 2.4 Å of it and left the other atoms on theirs. Any structure in which whole planes of the film had slid was set aside, even if lower, since these values are for the unfaulted film. The guest may be lower between the atoms, on top of the face, or where a neighbour has filled the site, none of which is sought here, and nor is any barrier.", "known_errors": ["Our check against measurements, mostly quoted ones, had only lone atoms in pure metals, with no halogen and only two on a lattice site. It added the interstitials' zero-point energies. For the deepest H's energy against the enthalpy of solution in the bulk, in 14 cases (H), rev-vdW-DF2 was off by a mean 0.11 eV (24% of their mean size), and by 21% in the changes between them, which met our mark. The first figure is 42% in RPBE, 52% in BEEF-vdW and 23% in r²SCAN+rVV10. For the face's state against the deepest, beside the enthalpy of segregation, in 15 cases (C, S, Si and H), rev-vdW-DF2 was off by a mean 0.29 eV (23% of their mean size), and by 56% in the changes between them, which missed our mark. The first figure is 25% in RPBE, 25% in BEEF-vdW and 30% in r²SCAN+rVV10. Those on a lattice site were off by 0.70 eV (50%) and 0.75 eV (79%), against measurements that we had marked beforehand as weak.", "In random samples, the differences between a case's states and tops moved by a mean 0.01 eV (1% of their mean size) and at most 0.10 eV, in 174 cases, with two more k-points each way in rev-vdW-DF2. Lone atoms' formation energies then moved by a mean 0.01 eV (1% of their mean size) and at most 0.14 eV, in 171 cases. The Bader charges' grid wasn't tested.", "Our DFT code, a second code with its own datasets, differed on the energies between states and tops by a mean 0.02 eV (1% of their mean size) and at most 0.14 eV, in 122 cases, and in r²SCAN+rVV10 by a mean 0.02 eV (1% of their mean size) and at most 0.15 eV, in 122 cases. It didn't repeat the formation energies.", "On lattice sites, a larger slab moved those differences in rev-vdW-DF2 by a mean 0.11 eV (13% of their mean size) and at most 0.53 eV, in 18 cases, and the formation energies by a mean 0.09 eV (5% of their mean size) and at most 0.59 eV, in 20 cases.", "Between the atoms, a larger slab moved those differences in rev-vdW-DF2 by a mean 0.08 eV (4% of their mean size) and at most 0.37 eV, in 9 cases, and the formation energies by a mean 0.05 eV (4% of their mean size) and at most 0.20 eV, in 9 cases.", "With three times the starts, on the same potential, 1 of 119 states and 1 of 15 tops were new or over 0.05 eV lower."], "sites": [{"site_under_the_outermost_atoms_Å": 0.0, "the_guest_lies": "in the site", "formation_energy_eV": {"rev-vdW-DF2": -0.37, "RPBE": -0.3, "BEEF-vdW": -0.35, "r²SCAN+rVV10": -0.42, "range": "0.12 eV, 33% of their mean size", "signs": "agree"}, "energy_over_that_at_4.5_Å_eV": {"rev-vdW-DF2": -0.57, "RPBE": -0.54, "BEEF-vdW": -0.55, "r²SCAN+rVV10": -0.66, "range": "0.12 eV, 21% of their mean size", "signs": "agree"}, "in_rev-vdW-DF2": {"move_off_the_site_Å": 0.59, "height_over_the_clean_face's_outermost_atoms_Å": 0.59, "nearest_neighbours_Å": {"Ti": [3.01, 3.01, 3.01, 3.02, 3.02, 3.02, 3.14, 3.14, 3.14]}, "bader_charge_e": 0.73, "largest_move_of_a_film_atom_Å": 0.09, "it_and_its_neighbours_Å": "Sc 0.00 0.00 0.59; Ti -0.52 -2.89 -0.05; Ti 2.77 1.00 -0.05; Ti -2.25 1.90 -0.05; Ti 0.59 2.89 -0.06; Ti 2.21 -1.96 -0.06; Ti -2.80 -0.93 -0.06; Ti 1.59 -0.31 -2.10; Ti -1.07 -1.22 -2.10; Ti -0.53 1.54 -2.10"}}, {"site_under_the_outermost_atoms_Å": 2.2, "the_guest_lies": "in the site", "formation_energy_eV": {"rev-vdW-DF2": 0.33, "RPBE": 0.37, "BEEF-vdW": 0.33, "r²SCAN+rVV10": 0.38, "range": "0.05 eV, 14% of their mean size", "signs": "agree"}, "energy_over_that_at_4.5_Å_eV": {"rev-vdW-DF2": 0.13, "RPBE": 0.13, "BEEF-vdW": 0.13, "r²SCAN+rVV10": 0.13, "range": "0.00 eV, 0% of their mean size", "signs": "agree"}, "in_rev-vdW-DF2": {"move_off_the_site_Å": 0.03, "height_over_the_clean_face's_outermost_atoms_Å": -2.14, "nearest_neighbours_Å": {"Ti": [2.82, 2.83, 2.83, 2.96, 2.96, 2.96, 2.97, 2.97, 2.98, 2.98, 2.98, 2.98]}, "bader_charge_e": 0.91, "largest_move_of_a_film_atom_Å": 0.13, "it_and_its_neighbours_Å": "Sc 0.00 0.00 -2.14; Ti -1.77 0.34 0.04; Ti 0.59 -1.70 0.04; Ti 1.18 1.36 0.04; Ti 0.56 2.90 -2.15; Ti -2.80 -0.97 -2.15; Ti 2.23 -1.94 -2.15; Ti 0.56 -1.64 -4.56; Ti 1.14 1.31 -4.56; Ti -1.70 0.34 -4.56; Ti 2.82 0.96 -2.13; Ti -2.24 1.96 -2.13; Ti -0.58 -2.92 -2.13"}}, {"site_under_the_outermost_atoms_Å": 4.5, "the_guest_lies": "in the site", "formation_energy_eV": {"rev-vdW-DF2": 0.2, "RPBE": 0.24, "BEEF-vdW": 0.2, "r²SCAN+rVV10": 0.24, "range": "0.04 eV, 18% of their mean size", "signs": "agree"}, "in_rev-vdW-DF2": {"move_off_the_site_Å": 0.04, "height_over_the_clean_face's_outermost_atoms_Å": -4.49, "nearest_neighbours_Å": {"Ti": [2.91, 2.91, 2.91, 2.96, 2.96, 2.96, 2.97, 2.97, 2.97, 2.97, 2.97, 2.97]}, "bader_charge_e": 0.89, "largest_move_of_a_film_atom_Å": 0.12, "it_and_its_neighbours_Å": "Sc 0.00 0.00 -4.49; Ti 1.70 -0.33 -6.83; Ti -0.57 1.64 -6.83; Ti -1.14 -1.31 -6.83; Ti -2.23 1.95 -4.50; Ti 2.80 0.96 -4.50; Ti -0.57 -2.91 -4.50; Ti 2.23 -1.96 -4.51; Ti 0.58 2.91 -4.51; Ti -2.81 -0.95 -4.51; Ti -0.58 1.68 -2.11; Ti -1.17 -1.35 -2.12; Ti 1.75 -0.34 -2.12"}}], "doubts": ["Some of these results are doubtful; see the notes after them."], "notes_on_the_results": {"doubts": ["The clean slab is 0.02 eV lower with spin in rev-vdW-DF2, with a moment of 5.1 μB. Every method's energy includes that gain, and the structure wasn't relaxed with it."]}, "run_times": ["rev-vdW-DF2 single points on a crystal at several volumes in VASP, 2 runs (2 atoms): 442 to 539 s each on 16 vCPUs (AMD EPYC).", "RPBE single points on a crystal at several volumes in VASP, 2 runs (2 atoms): 56 to 63 s each on 16 vCPUs (AMD EPYC).", "BEEF-vdW single points on a crystal at several volumes in VASP, 2 runs (2 atoms): 542 to 589 s each on 16 vCPUs (AMD EPYC).", "r²SCAN+rVV10 single points on a crystal at several volumes in VASP, 2 runs (2 atoms): 160 to 231 s each on 16 vCPUs (AMD EPYC).", "a search with the learned potential PET-MAD, 4 runs (42 atoms): 24 to 33 s each on 16 vCPUs (AMD EPYC, Intel Xeon).", "rev-vdW-DF2 relaxation of a slab in VASP, with the learned potential PET-MAD choosing the steps, 5 runs (42 atoms): 1,529 to 2,853 s each on 16 vCPUs (AMD EPYC, Intel Xeon).", "rev-vdW-DF2 single point on a slab in VASP, with Bader's charges by critic2, 4 runs (42 atoms): 3,256 to 5,037 s each on 16 vCPUs (AMD EPYC).", "RPBE, BEEF-vdW and r²SCAN+rVV10 single points on a slab in VASP, 4 runs (42 atoms): 7,223 to 26,584 s each on 16 vCPUs (AMD EPYC, Intel Xeon).", "rev-vdW-DF2 test for spin in VASP, 4 runs (42 atoms): 9,995 to 11,269 s each on 16 vCPUs (AMD EPYC)."]}